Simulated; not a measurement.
{"formula": "Na3CePr2S6", "space_group": "C2/m", "property": "effective masses", "method": {"name": "r²SCAN+rVV10 without spin–orbit coupling or phonons, as the bare bands' conductivity masses, averaged over each edge's carriers at 300 K", "program": "Our DFT code and BoltzTraP2 26.3.1", "known_error": "We have no test on magnets or on bands as narrow as its holes', whose masses depend strongly on the functional, and whose real carriers often hop as small polarons."}, "notes": ["A carrier's mass is the harmonic mean over directions.", "The distance to the next band is the least at one k-point, among the states within 0.1 eV of the edge.", "A density-of-states mass is that of one band with both spins which would hold as many carriers.", "Real 4f levels, which are left out, can lie within the gap, and then take the place of a band edge.", "The moments are held in their order, which a real crystal may have lost at 300 K. Another order, even of nearly the same energy, can halve or double a heavy mass.", "Values are capped at 50 mₑ. A heavier mass is only rough, and the interpolation's noise can make it far too light.", "Coordinates of k are in the reciprocal axes of the conventional cell.", "The remaining notes are on the crystal's structure and ground state.", "Pr is calculated as trivalent, with its 4f electrons held in the core, so their moment and levels are left out. Its PAW file is pslibrary's, regenerated with an added f projector that was set by agreement with VASP.", "r²SCAN leaves the 4f electron of trivalent Ce at the Fermi level, which can make an insulator a metal. A partly filled 4f shell has several states in r²SCAN, and a calculation can end in one that is up to 0.1 eV per atom above the lowest.", "Beside the open 4f shell of trivalent Ce, Eu or Yb, the gap in r²SCAN+rVV10 usually opens at the 4f levels, and was 4 to 8 times too narrow in our tests on five oxides.", "r²SCAN+rVV10 can choose the wrong magnetic order, or give one to a crystal that really has none."], "caution": "Some of these results are doubtful; see the notes after them.", "values": {"electron_mass_mₑ": 0.64, "electron_masses_by_direction_mₑ": {"at 4° from the normal to the ab plane": 0.67, "across that direction": 0.62}, "electron_density_of_states_mass_mₑ": 0.98, "effective_density_of_conduction_states_at_300_K_per_cm3": 2.4e+19, "conduction_bottom_at": "zone-boundary point k = (0.5, 0.5, −0.5)", "distance_to_the_next_conduction_band_of_its_spin_eV": 0.22, "distance_to_the_conduction_bottom_of_the_other_spin_eV": 0.06, "hole_mass_mₑ": "over 50", "hole_masses_by_direction_mₑ": {"at 6° from [10−1]": "over 50", "along b": "over 50", "at 7° from [101]": "over 50"}, "hole_density_of_states_mass_mₑ": 19, "effective_density_of_valence_states_at_300_K_per_cm3": 2.1e+21, "valence_top_at": "Γ", "distance_to_the_next_valence_band_of_its_spin_eV": 1.96, "distance_to_the_valence_top_of_the_other_spin_eV": 1.95}, "structure": {"cell": {"a": 7.181, "b": 12.439, "c": 7.002, "beta": 109.99}, "sites": [["Na", "2a", 0, 0, 0], ["Na", "4g", 0, 0.3334, 0], ["Ce", "2d", 0, 0.5, 0.5], ["Pr", "4h", 0, 0.1667, 0.5], ["S", "4i", 0.2471, 0, 0.7384], ["S", "8j", 0.2457, 0.3338, 0.7387]], "relaxed_in": "r²SCAN+rVV10", "starting_structure": "a calculated one from the Alexandria database"}, "ground_state": {"method": "r²SCAN+rVV10", "program": "our DFT code", "energy_above_hull_meV_per_atom": 0, "magnetic_order_without_the_4f_moments_of_Pr": "ferromagnetic", "kind_of_order_is_decided_in_this_method": false}, "notes_on_the_results": {"notes": ["The conduction band comes within 0.02 eV of its bottom at the zone-boundary point k = (0, 1, 0) too.", "The valence band comes within 0.02 eV of its top at the zone-boundary point k = (0, 1, 0) too.", "Holes, whose edge lies at Γ: 240 mₑ at 6° from [10−1], 300 along b and 470 at 7° from [101], with a harmonic mean of 310. Their band comes within 0.02 eV of that edge at the zone-boundary point k = (0, 1, 0), where the gap counts as direct. Their density-of-states mass, that of one band with both spins which would hold as many carriers as all their valleys do, is 19.3 mₑ. At the edge's own wavevector, the next band of its spin lies 1.99 eV lower. Among the states within 0.1 eV of the edge, that vertical distance falls to about 1.96 eV. The other spin's edge lies about 1.95 eV lower.", "The gap of these bands, 0.61 eV, is well under HSE06's, 2.74, so their edges may be other states than the real ones, or have other shapes.", "The conduction band may be cerium's 4f, which r²SCAN misplaces.", "The remaining notes are on the crystal's structure and ground state.", "The magnetic order is undecided, since the lowest states are too close to rank with confidence. The spins lie 7.0 Å or more apart and hardly couple, so they would be paramagnetic at all but the lowest temperatures."]}, "run_times": {"this_property": ["Our DFT code, r²SCAN+rVV10 single point with band energies, 5 runs (12 atoms, 160 k-points, spin-polarised): from 12 s (bands at 64 k-points) to 67 s (bands at 320 k-points) on 16 vCPUs, summing to 3.6 min.", "BoltzTraP2, band interpolation and Boltzmann transport (12 atoms, 7 bands, 540 irreducible k-points): 4 s on 4 vCPUs (AMD EPYC).", "Together these used 58 vCPU-minutes."]}}